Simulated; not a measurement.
{"formula": "CsRb2CaBr5", "space_group": "Immm", "property": "Bader charges", "method": {"name": "r²SCAN+rVV10, with Bader's analysis of the density", "program": "our DFT code", "known_error": "In our tests on over 100 crystals, our DFT code's and VASP's mean charges of an element differed by 0.01 e in the median, and by about 0.3 e at most, in perchlorates, where our DFT code's match a calculation with all the electrons."}, "notes": ["A Bader charge is not an oxidation state: in a salt it's usually smaller, and in an alloy it also counts how the atoms share the space.", "Our own script averages the atoms' charges, and gives any maximum of the density on a bond between two like atoms of a non-metal or metalloid to those atoms.", "The remaining notes are on the crystal's structure and ground state.", "The gap of a halide in r²SCAN+rVV10 is typically 25 to 35% too narrow, by our tests."], "structure": {"cell": {"a": 5.492, "b": 7.955, "c": 16.292}, "sites": [["Cs", "2a", 0, 0, 0], ["Rb", "4j", 0.5, 0, 0.2938], ["Ca", "2c", 0.5, 0.5, 0], ["Br", "2d", 0.5, 0, 0.5], ["Br", "8l", 0, 0.2492, 0.372]], "relaxed_in": "r²SCAN+rVV10", "starting_structure": "a calculated one from the Alexandria database"}, "values": {"mean_charges_e": {"Cs": 0.88, "Rb": 0.85, "Ca": 1.54, "Br": -0.82}, "mean_basin_volumes_Å3": {"Cs": 42.5, "Rb": 29.3, "Ca": 13.1, "Br": 43.9}}, "ground_state": {"method": "r²SCAN+rVV10", "program": "our DFT code", "energy_above_hull_meV_per_atom": 27, "magnetic_order": "none"}, "notes_on_the_results": {"notes": ["The basins leave out 6% of the cell, where the density is under 0.001 electrons per bohr³."]}, "run_times": {"this_property": ["Our DFT code, r²SCAN+rVV10 single point with Bader charges (9 atoms, 120 k-points): 14 s on 4 vCPUs (AMD EPYC)."]}}